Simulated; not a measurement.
{"material": "monolayer ZrSe₂ on Nb₂CS₂", "family": "contacts to monolayer semiconductors", "design": {"channel": "ZrSe2", "contact": "Nb2CS2", "face": null}, "system": "monolayer ZrSe₂ on Nb₂CS₂", "channel": "ZrSe₂", "contact": "Nb₂CS₂", "contact_structure": "sulfur-ended MXene", "contact_face": "(0001)", "method": "One unstrained sheet on a slab of the contact, relaxed in r²SCAN+rVV10 by our DFT code, with 0.1 eV of Gaussian smearing, from a structure that the learned potential PET-MAD had chosen and relaxed. The free sheet's HSE06 band edges, with spin–orbit shifts from r²SCAN in VASP, are placed by the electrostatic potential at the sheet's innermost atoms. The values are the cells' weighted mean.", "check_against_measurements": {"summary": "Against published spectra of 18 monolayers on clean conductors (such as those of Bruix et al.), hole barriers were 0.20 eV off (root mean square, and 0.64 at worst), and the change from one channel to another 0.13 eV off, while three monolayer transistors' electron barriers (Xing et al. and Liu et al.) were 0.16 to 0.63 eV under the calculated ones. The change from one contact to another is much less sure: in those spectra it was 0.23 eV off, no better than predicting no change (0.20), and in devices, mostly of thicker flakes that were calculated as one sheet, it was 0.34 eV off against 0.42, a gain that rests on one laboratory's series, with only 5 of 14 large calculated changes measured at half their size or more. One more measured contact gave no result, as its relaxation didn't settle. A later comparison, with one spectrum each of MoSSe, WSSe, PtTe₂, phosphorene, arsenene and PbI₂ (such as that of Sakano et al.), was worse: their hole barriers were 0.38 eV off (0.73 for phosphorene), and a change of channel 0.41 eV, against 0.73 for predicting none. Beyond those, only the dichalcogenides of Mo and W, PtSe₂, InSe and GaSe were compared. The other properties, the metallic compounds and most of the other contacts weren't.", "properties": {"electron barrier": {"bar": "missed, with an error of 0.23 eV in a change of contact in spectra, against 0.20 for predicting no change, though it met the bar in devices and, over all the spectra, for a change of channel", "least_change_taken_as_resolved": "0.45 eV"}, "hole barrier": {"bar": "missed, with an error of 0.23 eV in a change of contact in spectra, against 0.20 for predicting no change, though it met the bar in devices and, over all the spectra, for a change of channel", "least_change_taken_as_resolved": "0.45 eV"}}, "failed": {"a barrier's change between two contacts, against spectra": "an error in a change of 0.23 eV, against a bar of 0.40 and 0.20 for predicting no change, though it beat that against devices"}}, "limits": "This is an ideal, clean and static contact to an undoped sheet, unlike a metal that is evaporated straight onto one. The free sheet's edges are moved rigidly, which leaves out the contact's screening of the gap and the mixing of their states. Barriers read from transistors can be far lower. Only pure Fe, Co and Ni have spin, and no charge density wave is looked for, though a contact's free top layer can relax into one. The sheet can shift one thin slab's work function by up to about 0.3 eV.", "definitions": "The electron barrier is the sheet's conduction edge less the Fermi level, and the hole barrier the Fermi level less its valence edge. The spacing is between the two facing planes of atoms. The work of separation parts the two without letting either relax.", "free_sheet": {"structure": "1T", "lattice_A": [3.792, 3.792], "ionisation_energy_eV": 6.015, "electron_affinity_eV": 4.972}, "values": {"electron_barrier_eV": 0.732, "hole_barrier_eV": 0.31, "work_function_of_slab_underside_eV": 5.786, "vacuum_level_change_on_adding_sheet_eV": -0.087, "rigid_work_of_separation_J_per_m2": 0.278, "spacing_between_outer_planes_A": 3.292}, "cells": [{"contact_thickness": "2 layers", "contact_strains": [0.0016, 0.0016], "area_A2": 37.36, "weight": 1, "values": {"electron_barrier_eV": 0.732, "hole_barrier_eV": 0.31, "work_function_of_slab_underside_eV": 5.786, "vacuum_level_change_on_adding_sheet_eV": -0.087, "rigid_work_of_separation_J_per_m2": 0.278, "spacing_between_outer_planes_A": 3.292}, "largest_force_eV_per_A": 0.002, "structure_from_learned_potential": {"cell_A": [[0.0, 6.568, 0.0], [-5.688, -3.284, 0.0], [0.0, 0.0, 35.058]], "symbols": ["Zr", "Se", "Se", "Zr", "Se", "Se", "Zr", "Se", "Se", "S", "S", "S", "S", "Nb", "Nb", "Nb", "Nb", "C", "C", "C", "C", "Nb", "Nb", "Nb", "Nb", "S", "S", "S", "S", "S", "S", "S", "S", "Nb", "Nb", "Nb", "Nb", "C", "C", "C", "C", "Nb", "Nb", "Nb", "Nb", "S", "S", "S", "S"], "positions_A": [[-6.013, 0.997, 26.504], [-6.009, 3.2, 28.058], [-4.119, 2.095, 24.928], [-2.223, 0.999, 26.495], [-2.223, 3.197, 28.056], [-0.324, 2.098, 24.93], [-4.119, 4.281, 26.486], [-4.113, 6.477, 28.057], [-2.209, 5.386, 24.937], [0.002, 3.296, 21.535], [-2.838, 1.646, 21.537], [-0.001, 0.006, 21.542], [-2.849, -1.64, 21.53], [-0.948, 4.932, 19.917], [-3.795, 3.284, 19.917], [-0.946, 1.646, 19.919], [-3.793, 0.005, 19.916], [-1.896, 3.289, 18.733], [-4.74, 1.647, 18.731], [-1.896, 0.005, 18.733], [-4.74, -1.638, 18.732], [0.001, 3.288, 17.549], [-2.842, 1.645, 17.549], [0.001, 0.004, 17.549], [-2.843, -1.639, 17.55], [-0.948, 4.926, 15.932], [-3.792, 3.284, 15.932], [-0.948, 1.642, 15.932], [-3.792, 0.0, 15.932], [0.0, 3.284, 12.61], [-2.844, 1.642, 12.61], [0.0, 0.0, 12.61], [-2.844, -1.642, 12.61], [-0.948, 4.926, 10.991], [-3.792, 3.284, 10.991], [-0.948, 1.642, 10.991], [-3.792, 0.0, 10.991], [-1.896, 3.284, 9.804], [-4.74, 1.642, 9.804], [-1.896, 0.0, 9.804], [-4.74, -1.642, 9.804], [0.0, 3.284, 8.621], [-2.844, 1.642, 8.621], [0.0, 0.0, 8.621], [-2.844, -1.642, 8.621], [-0.948, 4.926, 7.0], [-3.792, 3.284, 7.0], [-0.948, 1.642, 7.0], [-3.792, 0.0, 7.0]]}, "structure_after_dft": {"cell_A": [[0.0, 6.568, 0.0], [-5.688, -3.284, 0.0], [0.0, 0.0, 35.058]], "symbols": ["Zr", "Se", "Se", "Zr", "Se", "Se", "Zr", "Se", "Se", "S", "S", "S", "S", "Nb", "Nb", "Nb", "Nb", "C", "C", "C", "C", "Nb", "Nb", "Nb", "Nb", "S", "S", "S", "S", "S", "S", "S", "S", "Nb", "Nb", "Nb", "Nb", "C", "C", "C", "C", "Nb", "Nb", "Nb", "Nb", "S", "S", "S", "S"], "positions_A": [[-6.007, 1.005, 26.294], [-6.005, 3.195, 27.862], [-4.116, 2.1, 24.726], [-2.216, 1.006, 26.301], [-2.217, 3.196, 27.86], [-0.323, 2.093, 24.728], [-4.113, 4.288, 26.289], [-4.114, 6.477, 27.86], [-2.208, 5.391, 24.736], [0.001, 3.29, 21.438], [-2.838, 1.64, 21.439], [-0.002, 0.0, 21.447], [-2.85, -1.647, 21.43], [-0.949, 4.929, 19.82], [-3.796, 3.279, 19.819], [-0.944, 1.643, 19.82], [-3.792, 0.002, 19.819], [-1.896, 3.284, 18.632], [-4.741, 1.641, 18.631], [-1.896, 0.001, 18.631], [-4.74, -1.642, 18.631], [0.001, 3.286, 17.442], [-2.844, 1.641, 17.442], [-0.0, -0.001, 17.442], [-2.846, -1.643, 17.442], [-0.948, 4.926, 15.823], [-3.792, 3.284, 15.823], [-0.948, 1.642, 15.823], [-3.792, 0.0, 15.823], [0.0, 3.284, 12.812], [-2.844, 1.642, 12.812], [0.0, 0.0, 12.812], [-2.844, -1.642, 12.812], [-0.948, 4.926, 11.193], [-3.792, 3.284, 11.193], [-0.948, 1.642, 11.193], [-3.792, 0.0, 11.193], [-1.896, 3.284, 10.003], [-4.74, 1.642, 10.003], [-1.896, 0.0, 10.003], [-4.74, -1.642, 10.003], [0.0, 3.284, 8.816], [-2.844, 1.642, 8.816], [0.0, 0.0, 8.816], [-2.844, -1.642, 8.816], [-0.948, 4.926, 7.195], [-3.792, 3.284, 7.195], [-0.948, 1.642, 7.195], [-3.792, 0.0, 7.195]]}}], "run_times": ["starting structure from the learned potential PET-MAD (49 atoms): 32 s on 16 vCPUs (AMD EPYC).", "r²SCAN+rVV10 relaxation in our DFT code (49 atoms): 494 s on 16 vCPUs (Intel Xeon).", "r²SCAN+rVV10 single point in our DFT code (49 atoms): 346 s on 16 vCPUs (AMD EPYC).", "r²SCAN+rVV10 single points on the whole and its two parts in our DFT code (49 atoms): 202 s on 16 vCPUs (AMD EPYC)."]}